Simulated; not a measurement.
{"formula": "BaLaCuS3", "space_group": "Pnma", "property": "elastic stiffness", "method": {"name": "r²SCAN, from the stresses under strains of about 1% with the atoms relaxed, at 0 K", "program": "dft", "known_error": "In our tests of r²SCAN on semiconductors and insulators without moments, the bulk modulus was typically 6% from the measured one (167 crystals), and the shear modulus 4%, mostly too high (57)."}, "notes": ["The constants are the independent ones, in Voigt's notation, with x along a and y in the plane of a and b.", "The first three moduli are a polycrystal's, as Hill's means of Reuss's and Voigt's bounds, and they give the sound speeds and the Debye temperature. The hydrostatic bulk modulus is a single crystal's, in the limit of zero pressure. The minimum conductivity is Cahill's estimate of what vibrations alone would carry in the same solid fully disordered, at high temperature, and isn't the crystal's.", "An elastically stable crystal can still have unstable vibrations.", "The remaining notes are on the crystal's structure and ground state.", "r²SCAN puts Cu's and Ag's filled d levels too high, so such a compound's gap is typically 0.6 to 1.1 eV too narrow, and can close."], "values": {"bulk_modulus_GPa": 65.4, "shear_modulus_GPa": 34.9, "young_modulus_GPa": 88.9, "poisson_ratio": 0.27, "elastically_stable": true, "elastic_constants_GPa": {"C11": 111, "C12": 38.1, "C13": 48.8, "C22": 113, "C23": 48.5, "C33": 94.1, "C44": 42.5, "C55": 39.4, "C66": 34.9}, "density_g_per_cm3": 5.07, "hydrostatic_bulk_modulus_GPa": 65.4, "bulk_modulus_bounds_GPa": [65.4, 65.4], "shear_modulus_bounds_GPa": [34.2, 35.6], "universal_anisotropy_index": 0.2, "bulk_over_shear_modulus": 1.88, "young_moduli_along_x_y_z_GPa": [84.1, 86.3, 62.6], "linear_compressibilities_along_x_y_z_per_TPa": [4.88, 4.78, 5.63], "longitudinal_sound_speed_km_per_s": 4.7, "transverse_sound_speed_km_per_s": 2.62, "mean_sound_speed_km_per_s": 2.92, "debye_temperature_K": 302, "minimum_lattice_thermal_conductivity_W_per_m_K": 0.67}, "structure": {"cell": {"a": 11.365, "b": 4.244, "c": 11.833}, "sites": [["Ba", "4c", 0.183, 0.25, 0.0086], ["La", "4c", 0.011, 0.25, 0.6814], ["Cu", "4c", 0.2533, 0.25, 0.2918], ["S", "4c", 0.1124, 0.25, 0.4402], ["S", "4c", 0.2747, 0.25, 0.7055], ["S", "4c", 0.4483, 0.25, 0.3497]], "relaxed_in": "r²SCAN", "starting_structure": "a calculated one from the Materials Project"}, "ground_state": {"method": "r²SCAN", "program": "dft", "energy_above_hull_meV_per_atom": 0, "magnetic_order": "none"}, "run_times": {"this_property": ["r²SCAN relaxation in a fixed cell for the elastic constants, 7 runs (24 atoms, 32 k-points): from 29 s to 43 s (both of those: 4 steps) on 16 vCPUs (AMD EPYC), summing to 4.0 min."]}}